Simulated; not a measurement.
{"material": "amorphous SiO₂/largely crystalline HfO₂ with an oxide layer of 75% Ca and 25% V", "family": "dipole layers between amorphous silica and largely crystalline hafnia", "design": {"dopant": "Ca", "codopant": "V", "share": 25}, "added_cations_1e14_per_cm2": {"Ca": 5.44, "V": 1.81}, "method": "Learned potentials made this structure. NEP89 quenched the two films, and PET-MAD relaxed them, and then, with every mass set to 25 u, melted the middle of the stack at 5000 K, held it at 3200 K for 4.5 ps, cooled it to 1400 K in 9 ps and then to 100 K, and relaxed it. r²SCAN at 500 eV (PAW, Γ point, dipole correction) then relaxed it for up to 12 steps, towards 0.12 eV/Å. Atoms tagged 0 stayed where the potentials put them, and those tagged 2 moved as one body. The undoped stacks' and crystalline oxides' values were calculated beforehand in the DFT code, with the same PAW files. A threshold shift is the vacuum step of a blank, which is the same stack with a layer of HfO₂, less this stack's.", "check_against_measurements": "This method missed its check: for six elements, differences between mean shifts were 0.32 V off, where 0.25 was allowed and predicting no change gives 0.44. That supports a large change's direction, and not its size. The other quantities are unchecked. No measured shift was compared for Ca. No measured shift was compared for V.", "limits": "There is no silicon channel, gate metal or fixed charge, and the layer was put at the interface by hand. The potentials have no explicit long-range electrostatics. PET-MAD's energies favour large dipoles more than r²SCAN's do, so it probably exaggerates differences between layers. The slab's free faces can set its gap. The melt's height is fixed by an assumed volume for each oxide, which the added thickness mostly repeats.", "note": "This is one small glass. Its step scatters from glass to glass by 0.6 to 1.2 V, depending on the layer, so only the mean of many is a prediction. A state's shares are as the DFT code divides it among the atoms, and another division would give other shares.", "zero_of_the_shifts": "The blank only adds HfO₂ to HfO₂, which should shift nothing, yet its vacuum step lies 0.26 ± 0.05 V from that of the stack with no layer, for an unknown cause. So the zero of these shifts is unsure by about that much, and those from the blank were mostly more negative than the measured ones.", "threshold_shift_of_all_cells_V": {"mean": -0.585, "standard_error": 0.078, "cells": 127, "mean_from_the_stack_with_no_layer": -0.326}, "r2SCAN": {"vacuum_step_hafnia_less_silica_eV": -0.823, "slab_gap_eV": 2.559, "highest_filled_state_shares": {"Si": 0.05, "O": 0.93, "Hf": 0.0, "Ca": 0.02, "V": 0.0}, "lowest_empty_state_shares": {"Si": 0.0, "O": 0.27, "Hf": 0.01, "Ca": 0.01, "V": 0.71}, "threshold_shift_V": 0.202, "largest_force_left_eV_per_angstrom": 0.953, "dopants": {"Ca": {"effective_coordination_number": 5.39, "oxygen_bond_angstrom": 2.358, "share_of_its_oxygens_on_Si": 0.57, "share_of_its_oxygens_on_Hf": 0.47}, "V": {"effective_coordination_number": 3.87, "oxygen_bond_angstrom": 1.707, "share_of_its_oxygens_on_Si": 0.14, "share_of_its_oxygens_on_Hf": 0.29}}, "Si_O_Si_bridges": 42, "oxygens_on_one_Si": 12, "O_O_bonds": 0}, "structure_from_the_learned_potentials": {"cell_angstrom": [10.5, 10.5, 29.0], "elements": "Si O O Si Si O O O O Si O O O Si O Si O Si O O O O Si O Si Si Si Si O O Si O O O Si Si Si Si O O O O Si O O O Si O O O O O O O O Si O O O O O O O O O Si O Si O Si O Si O O O Hf O O Hf O Hf Hf Hf O O Hf Hf O Hf O O O Hf O Hf O O O O O Hf Hf O O Hf O Hf O O O O O O Hf Hf O O Hf O O O O O Hf O Hf O O O Hf O Hf O O O Hf Hf O O Hf O O O O Ca O Ca O O V Ca V O O O O O O Ca Ca O Ca O", "tags": "0111101011101010110111000111001100110100100001010011111111011110001000012122112121212112222112111121222122111121111221221211222222122112121121211111111111111111111", "positions_angstrom": [[6.169, 8.598, 8.479], [2.197, 8.754, 10.634], [9.001, 5.135, 10.839], [2.87, 9.412, 11.985], [8.45, 4.368, 13.91], [3.147, 6.063, 6.719], [3.434, 5.691, 11.463], [7.966, 6.501, 5.976], [5.61, 8.193, 9.941], [5.558, 4.196, 14.614], [3.257, 2.626, 11.994], [3.481, 0.656, 8.139], [4.69, 3.057, 15.372], [1.668, 5.991, 7.41], [5.022, 4.612, 13.156], [1.436, 3.488, 6.11], [1.504, 1.82, 14.015], [1.964, 5.563, 12.211], [7.749, 8.847, 8.67], [0.408, 5.83, 18.129], [4.895, 1.296, 10.141], [2.097, 0.376, 11.901], [9.06, 3.06, 6.456], [9.16, 4.525, 7.1], [2.323, 1.757, 8.327], [7.835, 6.046, 11.507], [4.951, 5.06, 11.603], [1.276, 7.533, 10.112], [2.502, 4.258, 5.097], [5.231, 5.897, 5.319], [8.842, 7.89, 9.376], [8.242, 7.478, 10.837], [0.892, 1.212, 8.848], [1.892, 6.64, 8.889], [5.728, 8.695, 11.511], [9.946, 3.923, 11.332], [6.396, 6.218, 6.463], [2.692, 1.49, 12.991], [6.425, 4.864, 7.4], [9.197, 1.808, 7.489], [5.462, 5.51, 15.563], [5.918, 7.503, 7.319], [6.14, 3.351, 6.824], [2.119, 2.193, 6.774], [5.834, 2.175, 7.893], [2.872, 2.839, 9.391], [3.899, 4.96, 5.747], [4.403, 9.601, 11.665], [10.445, 3.09, 5.516], [4.702, 3.563, 6.074], [6.342, 5.691, 11.051], [0.968, 4.26, 11.874], [1.034, 6.689, 11.453], [7.962, 5.777, 13.125], [6.984, 9.778, 11.78], [3.992, 2.59, 10.548], [4.986, 3.822, 10.572], [10.032, 3.014, 10.003], [7.493, 2.953, 5.941], [5.767, 7.588, 12.636], [10.389, 8.379, 9.74], [2.556, 8.881, 13.479], [2.123, 5.637, 13.804], [9.209, 6.753, 8.307], [0.376, 6.528, 6.489], [5.028, 0.92, 8.558], [2.307, 3.664, 16.445], [9.854, 1.72, 8.972], [5.696, 10.062, 8.058], [9.309, 6.097, 6.859], [1.32, 4.409, 7.47], [3.589, 2.627, 16.493], [7.359, 10.04, 22.085], [0.652, 0.509, 18.62], [2.106, 2.304, 23.851], [5.61, 3.676, 22.375], [0.181, 3.365, 18.232], [9.125, 6.102, 20.051], [3.861, 6.259, 23.478], [0.318, 8.486, 18.25], [2.109, 3.674, 22.378], [3.82, 7.143, 19.684], [9.109, 8.926, 22.378], [2.097, 8.579, 20.122], [5.612, 5.114, 23.902], [7.305, 2.321, 19.733], [7.347, 7.274, 19.704], [7.358, 7.514, 21.894], [0.361, 6.261, 23.478], [0.356, 7.513, 21.894], [9.109, 7.555, 23.851], [5.524, 8.701, 20.27], [1.985, 4.601, 18.389], [5.611, 10.364, 23.901], [3.519, 9.895, 15.074], [3.475, 5.903, 17.894], [5.601, 6.236, 19.719], [9.176, 8.64, 20.253], [2.106, 7.554, 23.853], [8.864, 0.976, 19.557], [2.108, 8.925, 22.379], [7.361, 6.26, 23.477], [3.854, 7.513, 21.895], [7.523, 3.503, 18.182], [0.359, 1.011, 23.476], [0.359, 10.038, 22.088], [0.167, 2.119, 19.724], [8.841, 1.917, 15.861], [3.388, 1.033, 16.434], [7.68, 6.19, 17.988], [0.355, 2.262, 21.892], [4.127, 3.067, 18.008], [7.068, 3.65, 14.4], [0.416, 7.162, 19.798], [9.075, 4.811, 18.479], [9.109, 10.364, 23.901], [3.853, 2.262, 21.892], [5.471, 9.896, 18.659], [0.361, 4.79, 22.088], [2.11, 10.363, 23.902], [4.765, 8.491, 15.453], [5.607, 2.306, 23.847], [2.13, 3.114, 20.022], [4.058, 2.143, 19.823], [2.112, 5.112, 23.903], [3.86, 1.012, 23.476], [9.106, 2.306, 23.847], [3.86, 4.789, 22.088], [5.607, 7.555, 23.849], [9.11, 3.676, 22.376], [5.605, 3.45, 20.265], [7.36, 1.012, 23.474], [3.859, 10.038, 22.088], [9.087, 3.455, 20.255], [5.798, 0.946, 19.896], [5.609, 8.926, 22.377], [2.106, 9.634, 18.211], [7.355, 2.265, 21.891], [3.499, 0.4, 19.075], [9.262, 9.756, 18.559], [9.11, 5.114, 23.901], [8.934, 9.968, 16.506], [7.36, 4.791, 22.086], [2.114, 5.951, 20.049], [0.88, 3.9, 14.627], [3.947, 8.561, 18.166], [6.567, 7.326, 14.651], [9.074, 0.639, 9.807], [3.931, 0.796, 13.728], [7.771, 0.715, 16.082], [0.194, 0.219, 15.043], [7.95, 9.98, 13.226], [9.48, 0.187, 13.035], [7.316, 8.932, 18.459], [6.624, 0.796, 17.383], [9.215, 3.437, 12.745], [1.885, 9.405, 16.19], [8.313, 8.545, 13.898], [5.712, 4.907, 17.873], [0.043, 10.326, 11.039], [9.408, 4.717, 15.111], [3.394, 6.614, 15.582], [7.033, 0.308, 14.527]]}, "structure_after_r2SCAN": {"cell_angstrom": [10.5, 10.5, 29.0], "elements": "Si O O Si Si O O O O Si O O O Si O Si O Si O O O O Si O Si Si Si Si O O Si O O O Si Si Si Si O O O O Si O O O Si O O O O O O O O Si O O O O O O O O O Si O Si O Si O Si O O O Hf O O Hf O Hf Hf Hf O O Hf Hf O Hf O O O Hf O Hf O O O O O Hf Hf O O Hf O Hf O O O O O O Hf Hf O O Hf O O O O O Hf O Hf O O O Hf O Hf O O O Hf Hf O O Hf O O O O Ca O Ca O O V Ca V O O O O O O Ca Ca O Ca O", "tags": "0111101011101010110111000111001100110100100001010011111111011110001000012122112121212112222112111121222122111121111221221211222222122112121121211111111111111111111", "positions_angstrom": [[6.169, 8.598, 8.479], [2.335, 8.824, 10.356], [8.898, 5.055, 10.77], [3.082, 9.528, 11.631], [8.453, 4.395, 13.89], [3.147, 6.063, 6.719], [3.451, 5.911, 11.43], [7.966, 6.501, 5.976], [5.715, 8.08, 9.945], [5.506, 4.212, 14.354], [3.333, 2.842, 11.805], [3.481, 0.656, 8.139], [4.763, 3.0, 15.156], [1.668, 5.991, 7.41], [5.015, 4.41, 12.858], [1.436, 3.488, 6.11], [1.513, 1.895, 13.56], [1.969, 5.766, 12.134], [7.749, 8.847, 8.67], [0.518, 5.41, 17.391], [4.935, 1.482, 10.09], [2.326, 0.493, 11.518], [9.06, 3.06, 6.456], [9.16, 4.525, 7.1], [2.323, 1.757, 8.327], [7.897, 6.095, 11.512], [4.925, 5.184, 11.442], [1.3, 7.636, 10.017], [2.502, 4.258, 5.097], [5.231, 5.897, 5.319], [8.882, 7.931, 9.344], [8.397, 7.483, 10.841], [0.892, 1.212, 8.848], [1.892, 6.64, 8.889], [5.852, 8.744, 11.473], [9.989, 3.981, 11.278], [6.396, 6.218, 6.463], [2.803, 1.59, 12.673], [6.425, 4.864, 7.4], [9.197, 1.808, 7.489], [5.305, 5.57, 15.197], [5.918, 7.503, 7.319], [6.14, 3.351, 6.824], [2.119, 2.193, 6.774], [5.834, 2.175, 7.893], [2.854, 2.932, 9.269], [3.899, 4.96, 5.747], [4.606, 9.757, 11.307], [10.445, 3.09, 5.516], [4.702, 3.563, 6.074], [6.351, 5.884, 11.156], [0.994, 4.451, 11.743], [1.03, 6.91, 11.429], [8.079, 5.816, 13.131], [7.189, 9.739, 11.581], [4.045, 2.806, 10.359], [4.917, 4.139, 10.196], [10.093, 3.006, 10.011], [7.493, 2.953, 5.941], [5.744, 7.887, 12.818], [10.429, 8.476, 9.621], [2.816, 8.937, 13.1], [2.071, 5.758, 13.722], [9.209, 6.753, 8.307], [0.376, 6.528, 6.489], [5.028, 0.92, 8.558], [2.244, 3.56, 15.871], [9.854, 1.72, 8.972], [5.696, 10.062, 8.058], [9.309, 6.097, 6.859], [1.32, 4.409, 7.47], [3.42, 2.469, 15.947], [7.3, 9.386, 21.443], [0.617, 0.03, 17.914], [2.046, 1.651, 23.209], [5.55, 3.022, 21.734], [0.151, 2.929, 17.637], [9.041, 5.512, 19.087], [3.802, 5.606, 22.836], [0.248, 7.975, 17.615], [2.05, 3.021, 21.736], [3.823, 6.526, 19.152], [9.049, 8.272, 21.736], [2.024, 8.017, 19.553], [5.553, 4.461, 23.26], [7.31, 1.755, 19.021], [7.315, 6.732, 18.998], [7.298, 6.86, 21.252], [0.302, 5.608, 22.836], [0.297, 6.86, 21.252], [9.05, 6.902, 23.21], [5.476, 8.091, 19.546], [1.938, 4.065, 17.953], [5.552, 9.711, 23.259], [3.752, 9.874, 14.702], [3.519, 5.293, 17.508], [5.634, 5.624, 19.177], [9.1, 8.019, 19.607], [2.047, 6.901, 23.212], [8.881, 0.373, 19.075], [2.049, 8.272, 21.738], [7.302, 5.607, 22.836], [3.795, 6.86, 21.253], [7.563, 3.152, 17.578], [0.3, 0.358, 22.834], [0.3, 9.385, 21.446], [0.091, 1.632, 19.12], [9.242, 1.835, 15.463], [2.96, 0.951, 15.731], [7.496, 5.849, 17.102], [0.296, 1.609, 21.25], [3.844, 2.613, 17.531], [7.064, 3.71, 14.31], [0.311, 6.582, 19.138], [9.033, 4.483, 17.25], [9.05, 9.71, 23.26], [3.793, 1.609, 21.25], [5.411, 9.273, 17.863], [0.302, 4.136, 21.447], [2.051, 9.71, 23.26], [5.28, 9.12, 15.743], [5.547, 1.652, 23.205], [2.057, 2.51, 19.492], [4.045, 1.492, 19.22], [2.053, 4.459, 23.261], [3.8, 0.358, 22.834], [9.047, 1.652, 23.206], [3.8, 4.136, 21.446], [5.548, 6.902, 23.208], [9.05, 3.023, 21.734], [5.566, 2.816, 19.582], [7.301, 0.359, 22.833], [3.799, 9.385, 21.446], [9.027, 2.789, 19.69], [5.745, 0.331, 19.165], [5.549, 8.273, 21.735], [2.047, 9.055, 17.735], [7.295, 1.612, 21.249], [3.518, -0.162, 18.22], [9.216, 9.263, 17.981], [9.051, 4.461, 23.26], [9.081, 9.823, 15.963], [7.301, 4.138, 21.444], [1.999, 5.392, 19.528], [0.85, 3.9, 14.232], [3.799, 7.833, 17.594], [6.734, 7.404, 14.924], [9.081, 0.658, 9.828], [4.036, 0.888, 13.422], [8.054, 0.705, 15.695], [0.546, 0.38, 15.032], [8.159, 9.87, 13.04], [9.734, 0.003, 12.948], [7.319, 8.441, 17.726], [7.024, 0.7, 17.069], [9.358, 3.541, 12.784], [2.224, 8.95, 15.708], [8.371, 8.418, 13.72], [5.627, 4.332, 17.393], [0.208, 10.405, 10.93], [9.345, 4.651, 15.202], [3.192, 6.553, 15.605], [7.212, 0.358, 14.194]]}, "run_times": ["melt and quench of 2 cells with the learned potential PET-MAD, 64 runs (163 atoms): 2,409 to 5,309 s each on 4 vCPUs (AMD EPYC, Intel Xeon).", "r²SCAN relaxation, 127 runs (163 atoms): 123 to 1,104 s each on 16 vCPUs (AMD EPYC, Intel Xeon).", "HSE06 single point, 4 runs (163 atoms): 705 to 958 s each on 16 vCPUs (AMD EPYC, Intel Xeon)."]}